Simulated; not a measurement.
{"formula": "Cs2RhF6", "space_group": "I4/mmm", "property": "magnetic ground state among collinear orders", "method": {"name": "r²SCAN", "program": "dft", "known_error": "On insulators without a U in our tests, it told rightly whether a magnet has a net moment or is an antiferromagnet in 124 of 135, missed measured ordered moments by 0.4 μB on average, and gave an order to 9 of 22 that really have none. Its competing phases and elements may have used any of our builds. Put on one zero, their energies agreed within 0.13 meV per atom in nine of ten, but about one magnetic run in fifty ended in another state."}, "notes": ["The moments are spins alone, and a site's is that within a sphere whose radius is about 0.4 of its atom's shortest bond. That holds only a third to three quarters of a 4d or 5d ion's spin.", "A label such as F2 counts that element's sites, in the structure's order."], "caution": "Some of these results are doubtful; see the notes after them.", "structure": {"cell": {"a": 6.265, "c": 9.324}, "sites": [["Cs", "4d", 0, 0.5, 0.25], ["Rh", "2a", 0, 0, 0], ["F", "4e", 0, 0, 0.2099], ["F", "8h", 0.2148, 0.2148, 0]], "relaxed_in": "r²SCAN", "starting_structure": "a calculated one from the Alexandria database"}, "values": {"magnetic_order": "ferromagnetic", "kind_of_order_is_decided_in_this_method": false, "net_moment_μB_per_formula_unit": 1.0, "magnetisation_T": 0.064, "site_moments_μB": {"Rh": 0.58, "F2": 0.06}, "list_of_orders_from_another_structure_or_filling": [{"order": "spins opposed in all of the Rh–Rh pairs at 6.27 Å and half at 6.43 Å", "energy_meV_per_magnetic_atom": -0.3}, {"order": "spins opposed in none of the Rh–Rh pairs at 6.27 Å and all at 6.43 Å", "energy_meV_per_magnetic_atom": -0.2}, {"order": "parallel spins", "energy_meV_per_magnetic_atom": 0}]}, "ground_state": {"method": "r²SCAN", "program": "dft", "energy_above_hull_meV_per_atom": 0}, "notes_on_the_results": {"notes": ["By their coarse meshes of k-points, the list's energies can be several meV off.", "The runs in the list of orders had another structure, spin state or filling of the orbitals than the ground state, so their energies don't measure the coupling of its spins.", "The lowest orders that were compared lie within 1 meV per magnetic atom of each other, so in this method the crystal would order only below about 10 K, if at all, unless other pairs of spins couple more strongly.", "The crystal's relaxation began in space group Fm-3m with 9 atoms in the primitive cell, and didn't keep that symmetry.", "The magnetic order is undecided, since the lowest states are too close to rank with confidence. One of them has opposed spins and no net moment, and the values are for another.", "No state is clearly lower than this one, of those found from 12 collinear starts. The list's distances and energies, per Rh, are from rougher runs with fewer k-points, on one structure close to the final one. With the two compared states relaxed and with the full k-points, the best other state lies 0.3 meV per Rh lower. That is so slight that parallel spins are shown by convention. In the rougher runs, an opposed order at −0.3 meV per Rh has a gap in r²SCAN that is 0.08 eV wider than parallel spins'.", "The starting structure's symmetry leaves electrons in a partly filled degenerate level, so strains that split it were tried too, and led to this state.", "Parallel spins gain 161 meV per Rh on leaving the crystal's symmetry, under which the electrons share a degenerate level's orbitals equally. That comes from filling some of those orbitals rather than others, together with the distortion, and mostly from the filling if the atoms hardly move.", "Without a U, the gap in r²SCAN of a compound with moments on an open d shell can be several times too narrow.", "The ground state leaves out spin–orbit coupling, which is strong on Rh, and can change or remove the moments, and with them the order and any gap."]}}